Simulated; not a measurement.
{"formula": "RbIn(SeO3)2", "space_group": "Pnma", "property": "lattice thermal conductivity", "of": {"temperature_K": 300}, "method": {"name": "the phonons' Boltzmann equation with three-phonon, four-phonon and isotope scattering, and wave-like tunnelling between branches, on forces from r²SCAN", "program": "The DFT code, phono3py 4.13 and FourPhonon 1.3, with our own scripts for the force constants", "known_error": "In our test of r²SCAN near 300 K on 7 crystals with such strongly damped phonons, it was typically a factor of 1.4 from the measured value, and mostly too low."}, "notes": ["The conductivity is a mean over directions, for the perfect lattice as it is at 0 K, whether or not that survives to this temperature.", "The force constants were fitted to the forces in 36 randomly displaced supercells, with Born charges found by perturbation theory with r²SCAN.", "The strongest bonds set the cubic forces' share, which says little of a loosely held atom.", "The carriers' medians are weighted by the heat that each mode carries, and that of the free path needn't be the product of the other two. These medians follow whichever modes still carry the heat, so more scattering can raise them.", "The carriers' speed along a direction is only its part that way, and the figures that name no direction are of the mean.", "Branches are counted from the lowest at each wavevector.", "The phonons' mesh has 105 wavevectors, and a listed mode's share of the heat is that of all its equivalent wavevectors together. The modes nearest Γ also stand for the longer waves that the mesh misses, so their shares, and those of the lowest frequencies, depend on the mesh. The four-phonon rates are sampled at random, so the lifetime and share of a mode that is scattered mostly that way can be far off.", "Tunnelling between branches is in the conductivity, and is left out of the shares of the heat and of the medians.", "An element's sites are numbered in the order in which the structure lists them.", "Wavevectors q are in the reciprocal axes of the conventional cell.", "The remaining notes are on the crystal's structure and ground state.", "The gap in r²SCAN is typically 20 to 30% too narrow, by our tests."], "caution": "Some of these results are doubtful; see the notes after them.", "structure": {"cell": {"a": 15.894, "b": 5.589, "c": 7.713}, "sites": [["Rb", "4c", 0.1102, 0.25, 0.079], ["In", "4c", 0.3713, 0.25, 0.1851], ["Se", "4c", 0.022, 0.25, 0.6191], ["Se", "4c", 0.2286, 0.25, 0.4985], ["O", "4c", 0.3334, 0.25, 0.4529], ["O", "4c", 0.4165, 0.25, 0.9181], ["O", "8d", 0.033, 0.0143, 0.7574], ["O", "8d", 0.2243, 0.0148, 0.6385]], "relaxed_in": "r²SCAN", "starting_structure": "a measured one from the Crystallography Open Database"}, "values": {"conductivity_W_per_m_K": 1.0, "conductivity_by_axis_W_per_m_K": {"a": 0.8, "b": 1.6, "c": 0.61}, "isotopically_pure_conductivity_W_per_m_K": 1.0, "conductivity_in_100_nm_grains_W_per_m_K": 0.9, "conductivity_by_axis_within_one_100_nm_grain_W_per_m_K": {"a": 0.73, "b": 1.4, "c": 0.53}, "frequency_below_which_heat_is_carried_in_100_nm_grains_cm-1": {"50%": 44, "90%": 160}, "percent_of_heat_by_the_lowest_three_branches_in_100_nm_grains": 52, "lattice_thermal_diffusivity_mm2_per_s": 0.53, "isochoric_heat_capacity_MJ_per_m3_K": 1.89, "heat_carriers": {"median_free_path_nm": 9.4, "median_speed_km_per_s": 1.8, "median_lifetime_ps": 4.6, "percent_of_heat_capacity_that_carries_half_the_heat": 0.77}, "heat_carriers_along_the_best_direction": {"median_speed_km_per_s": 1.7, "median_lifetime_ps": 3.9, "percent_of_heat_capacity_that_carries_half_the_heat": 0.67}, "heat_carriers_along_the_worst_direction": {"median_speed_km_per_s": 1.3, "median_lifetime_ps": 8.1, "percent_of_heat_capacity_that_carries_half_the_heat": 0.14}, "frequency_below_which_heat_is_carried_cm-1": {"50%": 41, "90%": 138}, "percent_of_heat_by_frequency_cm-1": {"0 to 50": 64, "50 to 100": 20, "100 to 150": 7, "150 to 200": 2, "200 to 250": 1, "250 to 300": 1, "over 300": 4}, "percent_of_heat_by_branch": {"1": 26, "2": 16, "3": 16, "4": 3, "5": 7, "6": 2, "7 to 120": 30}, "modes_that_carry_the_most_heat": [{"branch": 1, "at": "q = (0, 1/7, 0)", "equivalent_wavevectors": 2, "frequency_cm-1": 18, "speed_km_per_s": 2.3, "lifetime_ps": 25, "percent_of_heat": 4.7}, {"branch": 3, "at": "q = (0, 0, 1/5)", "equivalent_wavevectors": 2, "frequency_cm-1": 23, "speed_km_per_s": 2.4, "lifetime_ps": 22, "percent_of_heat": 4.7}, {"branch": 1, "at": "q = (1/3, 1/7, 1/5)", "equivalent_wavevectors": 8, "frequency_cm-1": 24, "speed_km_per_s": 2.0, "lifetime_ps": 10, "percent_of_heat": 4.3}, {"branch": 3, "at": "q = (0, 1/7, 0)", "equivalent_wavevectors": 2, "frequency_cm-1": 44, "speed_km_per_s": 4.2, "lifetime_ps": 6.2, "percent_of_heat": 3.9}, {"branch": 1, "at": "q = (1/3, 1/7, 0)", "equivalent_wavevectors": 4, "frequency_cm-1": 24, "speed_km_per_s": 2.3, "lifetime_ps": 12, "percent_of_heat": 3.8}, {"branch": 5, "at": "q = (1/3, 1/7, 0)", "equivalent_wavevectors": 4, "frequency_cm-1": 50, "speed_km_per_s": 3.8, "lifetime_ps": 3.8, "percent_of_heat": 3.0}, {"branch": 2, "at": "q = (1/3, 0, 0)", "equivalent_wavevectors": 2, "frequency_cm-1": 17, "speed_km_per_s": 2.3, "lifetime_ps": 16, "percent_of_heat": 2.4}, {"branch": 2, "at": "q = (1/3, 1/7, 0)", "equivalent_wavevectors": 4, "frequency_cm-1": 25, "speed_km_per_s": 2.2, "lifetime_ps": 7.8, "percent_of_heat": 2.4}], "heat_capacity_weighted_anharmonic_linewidth_percent_of_frequency": 5.4, "that_linewidth_without_four_phonon_scattering_percent": 3.1, "cubic_forces_at_classical_thermal_displacements_percent_of_harmonic": 17, "four_phonon_percent_of_heat_carrying_phonons_scattering": 28, "tunnelling_percent_of_conductivity": 35}, "ground_state": {"method": "r²SCAN", "program": "dft", "energy_above_hull_meV_per_atom": 0, "magnetic_order": "none"}, "notes_on_the_results": {"notes": ["The conductivity would be 40% higher without four-phonon scattering, and 1% lower in the relaxation-time approximation.", "Our own correction for the longest sound waves, which phono3py's mesh samples poorly, gives 12% of the conductivity.", "The grains' walls are taken to scatter every phonon. The conductivity in grains includes 0.35 W/(m K) of tunnelling, which was calculated again with the walls' scattering added to the modes' widths. The values by axis within one grain include tunnelling.", "Tunnelling isn't calculated again for the mean values without four-phonon scattering and with one isotope of each element, but is held at 0.35 W/(m K).", "By the fitted force constants, the lowest optical mode at Γ is 36 cm⁻¹, moving the atoms mostly along b, with 48% of its kinetic energy on O (39% on O4), 22% on In and 21% on Se (14% on Se2); and the lowest mode of the waves that double the cell, at q = (1/2, 0, 0), is 23 cm⁻¹, moving the atoms mostly along b, with 34% of its kinetic energy on Se (19% on Se2 and 16% on Se1), 25% on In, 23% on O (11% on O4) and 17% on Rb. Under 40 cm⁻¹ the fit can be off by tens of cm⁻¹, and can hide a weak instability. A mode can be low because its atoms are heavy, so these shares needn't show which atom is held most loosely.", "At 300 K its phonons are strongly damped. Heat then also shifts their frequencies, which is left out, and can change the value by a third or more.", "A separate calculation of its harmonic spectrum, by frozen waves, found no imaginary mode at its own wavevectors."]}, "run_times": {"this_property": ["Drawing of randomly displaced supercells: 3 s on 4 vCPUs (AMD EPYC).", "r²SCAN single point, 40 runs: from 12 s (120 atoms, 2 k-points) to 41 s (200 atoms, 2 k-points) on 16 vCPUs (AMD EPYC), summing to 16 min.", "r²SCAN DFPT permittivity and Born charges with their ground state (40 atoms, 12 k-points, further k-points of its own for the field's response): 48 s on 16 vCPUs (AMD EPYC).", "phono3py and FourPhonon, phonon Boltzmann transport with three-phonon scattering and randomly sampled four-phonon processes, after a fit of force constants to given forces (40 atoms, 105 three-phonon q-points): 7.2 min on 16 vCPUs (AMD EPYC).", "Together these used 6.4 vCPU-hours."]}}